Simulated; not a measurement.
{"fragment": "SiH3SiHSiH3", "formula": "Si3H7", "covered_by": "acac*, 5 in the cell, or 3.4 a nm²", "abbreviations": {"acac": "acetylacetonate, C5H7O2"}, "face": "CoSi₂(111)", "about": "Part of a network of reactions for the thermal atomic layer deposition of CoSi2 on itself. The slab was cut from the crystal at rev-vdW-DF2's lattice (a = 5.349 Å), and is 10.7 Å thick, with its lowest 50% of atoms held and Si outermost. In rev-vdW-DF2 it had the lowest surface energy of 18 endings of 9 low-index faces that aren't polar, each in its smallest cell, at chemical potentials midway between those of the film's equilibria with its two neighbouring solids. In rev-vdW-DF2's tests of this slab with Cl, CO and an adatom, a finer k-mesh than the energies' moved an energy of adsorption by up to 0.02 eV (1.6%), a wider cell (where the site was the same) by 0.01 eV (1.2%), and more held layers by 0.09 eV (7.5%), where the percentages are of those energies' mean size.", "method": "Plane-wave PAW DFT in our DFT code. rev-vdW-DF2 made the structures and vibrations, from starts that learned potentials proposed, and r²SCAN+rVV10, optB88-vdW and RPBE are single points on those structures. optB88-vdW is close kin to rev-vdW-DF2, so their agreement shows little. RPBE has no dispersion, so it binds large fragments too weakly, to the slab and to each other. A star marks what is adsorbed. Energies are electronic, with no zero-point energy unless they say so. PET-MAD ran with D3 dispersion. The slab is Co48Si96, with its lowest 72 atoms held, in a cell of 1.49 nm² by 30 Å, with a dipole correction. Its k-mesh is 2×2 shifted for structures and 3×3 shifted for energies, which are extrapolated from a Gaussian smearing of 0.2 eV. Each energy had a search for lower electronic states. rev-vdW-DF2's also tested for a magnet, and the other methods have spin only where it found one. In a bond or a structure the slab's atoms are marked (s) and the layer's (l), and z is from the slab's highest atom under the layer alone. Atoms count as bonded within 1.22 times the sum of their covalent radii plus 0.1 Å, and hollows of different stacking aren't told apart. Wavenumbers are with the slab held still, so by the reduced mass the stretch of a bond to one of its atoms is too low, by up to about half where that atom is much the lighter. The layer is held still too, so the stretch of a heavy atom's bond to one of its light atoms can be several times too low. The layer's copies are spectators, and whatever the equation names is added to them. Every structure has that same count, which stay whole on the slab but are arranged anew, and its energy is taken against the layer alone, as its own search arranged it, which needn't be the lowest way. What is added can squeeze the spectators into the rest of a small cell, which can cost more than on a wide face at this coverage. Only a metal atom that is added, bare or in a complex, may bond to spectators, and not if one of its ligands is their like. Any other bond to one counts as another species, and so as another step. Whether such a layer would form, or last at a process's temperature, isn't tested here.", "the_layer_alone_in_rev-vdW-DF2": {"copies_by_their_bonds": {"O to 1 Si (×2)": 5}}, "known_errors": ["Against 9 binding energies of H, O and small molecules on Ru, Rh and Ir, derived from measurements, the mean absolute error was 0.33 eV (29% of the mean size) in rev-vdW-DF2, 0.49 (43%) in r²SCAN+rVV10, 0.33 (29%) in optB88-vdW and 0.29 (25%) in RPBE. In rev-vdW-DF2, all of them were too strong. RPBE's error is mostly that of NH₃ and two alkanes, which it binds too weakly or not at all. In rev-vdW-DF2, 7 differences between them of over 0.2 eV (0.61 on average) were 25% off, and 100% had the right sign. So rev-vdW-DF2 missed our pass mark (0.2 eV and 25%, with differences under 50% off and 85% right in sign). Trends between faces are barely tested. No measured case had a halogen, a precursor or a large ligand, or was on Mo or a compound.", "That check is of clean faces. Among spectators only two values were checked, water's binding among O on Ru and CO's barrier to burning among O on Rh (with 0.44 of a layer, against the measured 0.5), and the mean absolute error was 0.18 eV (20% of the mean size) in rev-vdW-DF2, 0.33 (37%) in r²SCAN+rVV10, 0.18 (21%) in optB88-vdW and 0.27 (30%) in RPBE. These are too few for a pass.", "A lower arrangement may exist. A fragment that is no step's reactant has seldom had such a start.", "Of 161 random states and tops on covered faces, a search twice as long from another seed found one lower by over 0.1 eV for 29 (18%), by 1.12 eV at most, and only a higher one for 25. It found one for 1 of the 2 that had none.", "In 14 random cases with no spin in the narrower cells, VASP's r²SCAN+rVV10 gave the saddles' heights over their two ends within 0.008 eV of this program's on average (1.0% of their mean size), and 0.04 eV at worst."], "search": "The learned potential PET-MAD relaxed 68 starts, and then 64 changes to the lowest. Some were set aside, as it bonded to a spectator (11 starts); it broke up (5 starts); a spectator rose out of contact with the slab (3 starts); a spectator broke up (1 start); two spectators came within bonding distance (1 start). Another learned potential relaxed the lowest again. DFT relaxed 4 of the proposed structures.", "reaction": "3 SiH4(g) → SiH3SiHSiH3* + 2.5 H2(g)", "its_energy_eV": {"covered": {"rev-vdW-DF2": -0.47, "r²SCAN+rVV10": -1.48, "optB88-vdW": -0.04, "RPBE": 1.96, "range": "3.44 eV, 348% of their mean size (1.44 eV without RPBE)", "signs": "differ, but only by RPBE's"}, "clean": {"rev-vdW-DF2": -1.52, "r²SCAN+rVV10": -1.9, "optB88-vdW": -1.25, "RPBE": -0.5}}, "rise_from_the_clean_face_eV": {"rev-vdW-DF2": 1.05, "r²SCAN+rVV10": 0.42, "optB88-vdW": 1.21, "RPBE": 2.46, "range": "2.04 eV, 159% of their mean size (0.79 eV without RPBE)", "signs": "agree"}, "in_rev-vdW-DF2": {"bonded": "Si to 1 Co and 1 Si", "bonded_on_the_clean_face": "Si to 1 Co and 1 Si (×2); H to 1 Co and 1 Si", "bonds_to_the_slab_Å": {"Si5–Co(s)": [2.27], "Si5–Si(s)": [2.6]}, "own_bonds_Å": {"Si1–H2": 1.49, "Si1–H3": 1.48, "Si1–H4": 1.52, "Si1–Si5": 2.36, "Si5–H6": 1.5, "Si5–Si7": 2.36, "Si7–H8": 1.5, "Si7–H9": 1.51, "Si7–H10": 1.49}, "bader_charge_e": -0.08, "bader_charges_e": {"Si1": 1.76, "Si5": 0.9, "Si7": 1.8}, "work_function_eV": {"the_layer_alone": 2.62, "with_it": 2.67}, "wavenumbers_cm-1": "75 99 107 113 131 176 242 255 271 400 411 460 489 498 538 683 747 824 842 896 911 928 938 2013 2062 2141 2161 2176 2184 2253", "to_the_nearest_spectators_Å": ["H3–H(l) 2.01", "H10–H(l) 2.24", "H3–C(l) 2.38"], "structure_Å": "Si1 0.00 0.00 2.93; H2 -0.94 1.14 2.76; H3 -0.75 -1.27 2.81; H4 0.45 0.06 4.37; Si5 2.00 0.20 1.68; H6 2.09 1.55 2.31; Si7 3.21 -1.27 3.08; H8 4.59 -1.58 2.58; H9 3.33 -0.76 4.50; H10 2.54 -2.60 3.19; Co(s) 2.54 0.21 -0.52; Si(s) 0.26 0.15 -0.25; H(l) 0.05 -2.74 3.92; H(l) 3.46 -4.52 3.88; C(l) -2.87 -2.29 2.45"}, "notes": ["Some of the clean face's values are from a cell of another width."], "doubts": ["Some of these results are doubtful; see the notes after them."], "notes_on_the_results": {"doubts": ["SiH3SiHSiH3*, with the layer, moves an atom of the slab by about 0.91 Å, so it doesn't simply lie on the face as that was cut.", "SiH3SiHSiH3* on the clean face is 0.40 eV higher in rev-vdW-DF2 in the lowest pose found with no bond past the usual limit.", "In rev-vdW-DF2 1 of 6 starts of SiH3SiHSiH3* on the clean face didn't stay as they were. The lowest of those became SiH3SiHSiH2* + H*, 0.01 eV below the given state, which may be short-lived."]}, "run_times": ["a search for a fragment's layers with the learned potential PET-MAD (270 atoms): 12,859 s on 16 vCPUs (AMD EPYC).", "anneals by molecular dynamics, and relaxations with a learned potential, and not DFT (214 atoms): 112 s on one shared H100.", "relaxations with a learned potential, and not DFT, 2 runs (214 to 224 atoms): 4 to 5 s each on one shared H100.", "rev-vdW-DF2 relaxation of a slab in our DFT code, 9 runs (214 to 224 atoms): 255 to 1,301 s each on 16 vCPUs (AMD EPYC, Intel Xeon).", "rev-vdW-DF2 single point on a slab in our DFT code, with a search for lower electronic states, 3 runs (214 to 224 atoms): 415 to 589 s each on 32 vCPUs (AMD EPYC, Intel Xeon).", "a search for a fragment's poses with the learned potential PET-MAD (154 atoms): 674 s on 16 vCPUs (AMD EPYC).", "a search for a fragment's poses among spectators with the learned potential PET-MAD (224 atoms): 4,347 s on 16 vCPUs (Intel Xeon).", "r²SCAN+rVV10 single point on a slab in our DFT code, with a search for lower electronic states, 2 runs (214 to 224 atoms): 213 to 353 s each on 32 vCPUs (AMD EPYC, Intel Xeon).", "optB88-vdW single point on a slab in our DFT code, with a search for lower electronic states, 2 runs (214 to 224 atoms): 65 s each on 32 vCPUs (AMD EPYC).", "RPBE single point on a slab in our DFT code, with a search for lower electronic states, 2 runs (214 to 224 atoms): 63 to 70 s each on 32 vCPUs (AMD EPYC, Intel Xeon).", "rev-vdW-DF2 single point on a slab in our DFT code, with a search for lower electronic states (214 atoms): 122 s on 16 vCPUs (Intel Xeon).", "rev-vdW-DF2 force constants of an adsorbate by finite differences in our DFT code, 2 runs (224 atoms): 1,131 to 3,976 s each on 16 vCPUs (Intel Xeon)."]}